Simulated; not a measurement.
{"formula": "FeSi2", "space_group": "Cmce", "property": "a calculation that gave no result", "of": {"calculation": "a core-hole calculation", "settings": {"element": "Si", "functional": "hse06"}}, "method": {"name": "a core-hole calculation in HSE06, for the crystal as relaxed in r²SCAN", "program": "dft"}, "notes": ["The remaining notes are on the crystal's structure and ground state.", "In an intermetallic compound, boride, carbide or silicide of a transition metal, the gap in r²SCAN can be too wide as well as too narrow."], "structure": {"cell": {"a": 9.815, "b": 7.704, "c": 7.755}, "sites": [["Fe", "8d", 0.2168, 0, 0], ["Fe", "8f", 0, 0.1932, 0.1878], ["Si", "16g", 0.1267, 0.0444, 0.727], ["Si", "16g", 0.1282, 0.2265, 0.4506]], "relaxed_in": "r²SCAN", "starting_structure": "a measured one from the Crystallography Open Database"}, "ground_state": {"method": "r²SCAN", "program": "dft", "energy_above_hull_meV_per_atom": 0, "magnetic_order": "none"}, "notes_on_the_results": {"notes": ["The supercell needed more memory than a run is given here."]}, "run_times": {"this_calculation": ["HSE06 single point (24 atoms, 32 k-points): 25 s on 16 vCPUs (AMD EPYC).", "r²SCAN DFPT permittivity and Born charges with their ground state (24 atoms, 128 k-points, further k-points of its own for the field's response): 60 s on 16 vCPUs (AMD EPYC).", "pydefect, image-charge correction: 2 s on 4 vCPUs (AMD EPYC).", "HSE06 ΔSCF core-level binding energy from a ground state and a spin-polarised core-hole run, out of memory (96 atoms, 2×2×2 k-mesh): 11 s on 32 vCPUs (AMD EPYC).", "Together these used 29 vCPU-minutes."]}}